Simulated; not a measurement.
{"film": "amorphous Ga₂O₃", "defect": "one H in an oxygen vacancy", "method": "Plane-wave PAW DFT in VASP 6.6.1, with the potentials In_d, Ga_d_GW, Zn, O and H, at 450 eV, in a periodic amorphous cell of about 72 metal atoms, made self-consistent at the one k-point (¼, ¼, ¼). Each run begins with a rough one in PBEsol, which in a charged cell gives a BRMIX warning, as it starts from neutral atoms. Every run is a single point at a structure that r²SCAN relaxed in our DFT code, in a cell that a learned potential had quenched. A defect's structure is a minimum from a search about one site. It needn't be the lowest there, nor its charge the stable one. The cell has one defect for about 100 O, and a uniform background cancels any charge. Its O are matched to the perfect film's by the least movement, which also names any vacant site, and a distance from the defect is from the nearest of that site and its H. r²SCAN and LAK are meta-GGAs, and HSE06 is a screened hybrid. A shift is a core electron's binding energy, as XPS sees it, less its element's mean in the perfect cell. An initial-state shift has no hole, and is that of the depth of r²SCAN's 1s level, for the metals too. A shift with the hole comes from the cost in total energy of taking an electron from one atom's O 1s, In 3d, Ga 2p or Zn 2p shell and out of the cell, while the valence electrons relax, without spin, and the atoms and the other core electrons are held. That cost less the 1s level's depth is set against its mean over eight O, or two atoms of that metal, drawn at random from the perfect cell, and the difference is added to the initial-state shift. A defect's cell is aligned with the perfect one on the levels of the half of the atoms that lie furthest from the defect. The atoms described are any hydroxyl's O, the nearest metal to any H on metal and, where electrons are trapped, the nearby metal or pair of metals whose spheres gain most s electrons in r²SCAN. Beside an H, those must also match the metals that hold the electrons in our DFT code. If that leaves no O or no metal, the most changed one is added, which is that within 4 Å whose 1s level the defect moves most, up or down. In, Ga and Zn count as bonded to O within 2.65, 2.35 and 2.5 Å, and to H within 2.45, 2.2 and 2.25, and H to O within 1.3.", "film's_making": "The film is modelled by 8 cubic, periodic and stoichiometric cells of 180 atoms, with no surface and no hydrogen of their own. A learned potential cooled each from a melt, at 10 K/ps from 1,900 to 700 K, at no pressure. r²SCAN relaxed the cells to zero pressure, though a cube keeps a shear stress of about 1 GPa, and aged them: it put a vacancy (neutral, and +2) or a proton at each O, or a hydride beside each metal atom, relaxed, undid that and relaxed again, and kept any form that was over 0.04 eV lower with no O–O or metal–metal bond. A wider search can still find lower ones. A sputtered or ALD film isn't made so, and its structure may differ.", "known_errors": "An initial-state shift can have the wrong sign beside a defect: in our first 450 or so defects, r²SCAN's hole added 0.4 to 1.0 eV at a hydroxyl, and took 0.3 to 1.0 eV from a metal with trapped electrons, 0.2 ± 0.1 from a hydride's metal and 0.1 ± 0.2 from an O beside a vacancy. Beside a charged defect that was alone, with no free carriers, the shifts would be roughly 0.2 eV higher for each positive charge and lower for each negative one, which can be 100% of them, and that isn't added. The few drawn atoms leave the zero of the shifts with a hole unsure by about 0.04 eV, or 8% of a shift of 0.5 eV. In five defects' cells, a cutoff of 600 eV or four k-points moved r²SCAN's shifts by at most 0.01 eV, or 2% of their mean size. Between gases, such shifts were within about 5% of those of PySCF with all electrons, though each metal had only two or three gases. No larger cell was tried, and no second code has repeated a film.", "lab_check": "Against hydroxyls' measured O 1s shifts in eight crystalline hydroxides and oxyhydroxides, r²SCAN's were 14% (0.16 eV) off on average, mostly too small, which passes our bar of 25%. LAK's and HSE06's were 12% off. In amorphous InGaZnO₄, ZnGa₂O₄ and ZnAl₂O₄, seven separations of O 1s from a metal's line, less the same in that metal's own oxide, were 92% (0.23 eV) off in r²SCAN, which misses that bar, though the sources themselves scatter by 0.1 to 0.3 eV. The shifts of metal–metal bonds in GaSe and InSe had the right sign and were 33% too small, but are too few for a test. No shift at a vacancy or a hydride was checked.", "series": "XPS shifts: single H atoms in oxygen vacancies in amorphous Ga₂O₃", "cell": {"name": "cell 4, site 179", "atoms_with_no_defect": "Ga72 O108", "side_Å": 12.82, "film's_density_g/cm³": 5.26}, "charge": "+1", "hydrogen_is": "H on metal", "metals_about_the_vacant_site_in_the_perfect_film": "Ga3", "atoms_within_4_Å_of_the_defect_or_described_below,_by_their_numbers_in_this_cell,_xyz_in_Å": "the vacant site: 0.37 -0.43 -0.06; H 179: 0.00 0.00 0.00; Ga 66: -1.18 -0.81 0.57; Ga 8: 2.36 -0.45 1.50; O 164: 2.86 -0.99 -0.25; Ga 47: 2.12 -0.73 -1.93; O 127: -0.55 -2.36 1.49; O 167: 1.57 1.05 -2.08; O 171: -2.11 0.17 1.97; O 120: -2.20 -1.79 -0.64; O 174: 2.26 1.49 1.13; O 122: 0.99 -0.39 2.91; O 89: -1.28 2.79 0.27; O 166: -1.44 0.98 -2.65; O 123: -2.99 1.03 -0.33; O 103: 1.18 -2.23 -2.57; O 75: 2.32 -2.33 1.89; Ga 6: -1.97 2.31 -1.46; Ga 30: -2.53 1.94 1.38; Ga 22: 2.28 2.43 -1.09; Ga 69: 0.42 -2.16 3.08; O 72: 0.99 -4.17 -0.24; Ga 48: 0.17 1.84 -3.38", "about_this_form": ["The film doesn't go back once this defect is undone, so its changes include a lasting rearrangement."], "atoms": [{"line": "O 1s of atom 120", "is": "the most changed O within 4 Å", "neighbours_(and_how_many_O_each_metal_has)": "Ga at 1.85 Å (4 O), Ga at 1.86 Å (3 O), Ga at 1.95 Å (5 O)", "from_the_defect_Å": 2.91, "in_the_perfect_film": "Ga at 1.84 Å (4 O), Ga at 1.88 Å (4 O), Ga at 1.98 Å (5 O)", "moved_from_there_Å": 0.2, "initial-state_shift_in_r²SCAN_eV": 0.23, "of_which_the_change_from_the_perfect_film_eV": -0.29, "shift_with_the_hole_eV": {"r²SCAN": 0.31, "LAK": 0.32, "HSE06": 0.32}}, {"line": "Ga 2p of atom 66", "is": "the nearest metal to an H on metal", "neighbours": "O at 1.86, 1.92 and 1.94 Å; H at 1.54 Å; nearest metal Ga at 3.16 Å", "from_the_defect_Å": 1.54, "in_the_perfect_film": "O at 1.84, 1.84, 1.89 and 1.90 Å; nearest metal Ga at 3.17 Å", "moved_from_there_Å": 0.19, "initial-state_shift_in_r²SCAN_eV": 0.13, "of_which_the_change_from_the_perfect_film_eV": -0.26, "shift_with_the_hole_eV": {"r²SCAN": 0.13, "LAK": 0.09, "HSE06": 0.1}}], "other_atoms_within_4_Å": {"columns": "the atom (and its neighbours), its distance from the defect in Å, its initial-state shift in r²SCAN, and the change in that from the perfect film, in eV", "rows": ["Ga 8 (5 O) 2.53 0.26 0.06", "O 164 (Ga3) 2.56 -0.11 0.02", "Ga 47 (4 O) 2.58 0.26 0.01", "O 127 (Ga3) 2.64 0.15 0.07", "O 167 (Ga3) 2.78 0.20 0.17", "O 171 (Ga3) 2.89 0.59 -0.24", "O 174 (Ga3) 2.93 -0.07 0.02", "O 122 (Ga3) 3.03 0.25 0.22", "O 89 (Ga3) 3.08 -0.21 -0.01", "O 166 (Ga3) 3.17 -0.51 -0.15", "O 123 (Ga3) 3.18 -0.56 -0.04", "O 103 (Ga3) 3.20 0.13 0.11", "O 75 (Ga4) 3.35 0.04 -0.05", "Ga 6 (5 O) 3.37 -0.34 -0.06", "Ga 30 (5 O) 3.47 -0.01 -0.09", "Ga 22 (4 O) 3.50 0.08 0.18", "Ga 69 (5 O) 3.58 0.01 0.13", "O 72 (Ga3) 3.80 0.11 -0.07", "Ga 48 (6 O) 3.85 -0.44 0.06"]}, "initial-state_shifts_in_r²SCAN_of_the_cell's_107_O": {"mean_change_from_the_perfect_film_of_the_13_within_4_Å_eV": -0.02, "greatest_eV": {"here": 0.9, "at_the_same_sites_in_the_perfect_film": 0.87}, "number_over_+0.8_eV": {"here": 1, "at_the_same_sites_in_the_perfect_film": 2}}, "rough_addition_to_the_shifts_beside_the_defect_if_it_were_alone,_with_no_background_or_free_carriers,_as_a_point_charge_in_the_film's_calculated_static_permittivity_eV": 0.23, "mean_seconds_for_one_hole_on_16_vCPUs,_with_the_last_two_starting_from_r²SCAN's_orbitals": {"the start in PBEsol": 322, "r²SCAN": 497, "LAK": 498, "HSE06": 3212}, "run_times": ["r²SCAN ground state, with core levels and field gradients, in VASP, 2 runs (180 atoms): 483 to 592 s each on 16 vCPUs (Intel Xeon).", "single points with a core hole in r²SCAN, then LAK, then HSE06, in VASP, 2 runs (180 atoms): 4,414 to 4,645 s each on 16 vCPUs (AMD EPYC, Intel Xeon).", "LAK ground state, with core levels and field gradients, in VASP (180 atoms): 570 s on 16 vCPUs (Intel Xeon).", "HSE06 ground state, with core levels and field gradients, in VASP (180 atoms): 3,234 s on 16 vCPUs (AMD EPYC)."]}